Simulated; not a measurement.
{"formula": "Li3FeP8O24", "space_group": "C2", "property": "magnetic ground state among collinear orders", "method": {"name": "r²SCAN+U (U = 2.5 eV on Fe)", "program": "dft", "known_error": "On oxides and halides with a U in our tests, it told rightly whether a magnet has a net moment or is an antiferromagnet in 158 of 184, missed measured ordered moments by 0.3 μB on average, and gave an order to 10 of 11 that really have none. Its competing phases and elements may have used any of our builds. Put on one zero, their energies agreed within 0.13 meV per atom in nine of ten, but about one magnetic run in fifty ended in another state."}, "notes": ["The moments are spins alone, and a site's is that within a sphere whose radius is about 0.4 of its atom's shortest bond.", "A label such as O1 counts that element's sites, in the structure's order."], "caution": "Some of these results are doubtful; see the notes after them.", "values": {"magnetic_order": "ferromagnetic", "kind_of_order_is_decided_in_this_method": false, "net_moment_μB_per_formula_unit": 7.0, "magnetisation_T": 0.19, "site_moments_μB": {"Fe": 4.09, "O1": 0.08, "O2": 0.11, "O3": 0.09, "O4": 0.04, "O9": 0.07, "O10": 0.19, "O11": 0.28, "O12": 0.04}, "spin_polarisation_at_fermi_level_percent": -100, "whole_band_gap_of_the_insulating_spin_eV": 6.71, "list_of_orders": [{"order": "parallel spins", "energy_meV_per_magnetic_atom": 0}, {"order": "spins opposed in half of the Fe–Fe pairs at 7.16 Å and none at 9.70 Å", "energy_meV_per_magnetic_atom": 17.1}, {"order": "spins opposed in half of the Fe–Fe pairs at 7.16 Å and half at 9.70 Å", "energy_meV_per_magnetic_atom": 24}, {"order": "spins opposed in all of the Fe–Fe pairs at 7.16 Å and none at 9.70 Å", "energy_meV_per_magnetic_atom": 34}]}, "structure": {"cell": {"a": 11.722, "b": 8.241, "c": 9.899, "beta": 118.41}, "sites": [["Li", "2a", 0, 0, 0], ["Li", "4c", 0.242, 0.8132, 0.247], ["Fe", "2b", 0, 0.113, 0.5], ["P", "4c", 0.0014, 0.7962, 0.7233], ["P", "4c", 0.0168, 0.3196, 0.2315], ["P", "4c", 0.1894, 0.5684, 0.9364], ["P", "4c", 0.2037, 0.5501, 0.4549], ["O", "4c", 0.0268, 0.9409, 0.6513], ["O", "4c", 0.0371, 0.1801, 0.1527], ["O", "4c", 0.0411, 0.2902, 0.6628], ["O", "4c", 0.0501, 0.8123, 0.167], ["O", "4c", 0.0693, 0.4526, 0.894], ["O", "4c", 0.0854, 0.6726, 0.412], ["O", "4c", 0.1383, 0.7007, 0.8047], ["O", "4c", 0.1494, 0.4168, 0.3207], ["O", "4c", 0.1916, 0.1362, 0.5651], ["O", "4c", 0.2, 0.979, 0.0632], ["O", "4c", 0.2266, 0.6409, 0.0908], ["O", "4c", 0.2356, 0.4774, 0.6038]], "relaxed_in": "r²SCAN+U (U = 2.5 eV on Fe)", "starting_structure": "a calculated one from the Alexandria database"}, "ground_state": {"method": "r²SCAN+U", "program": "dft", "energy_above_hull_meV_per_atom": 71}, "notes_on_the_results": {"notes": ["By their coarse meshes of k-points, the list's energies can be several meV off.", "The polarisation is averaged over about 0.1 eV, and is negative since it favours the minority spin.", "The magnetic order is undecided, since the lowest states are too close to rank with confidence. One of them has opposed spins and no net moment, and the values are for another.", "This is the lowest state found from seven collinear starts. The list's distances and energies, per Fe, are from rougher runs with fewer k-points, on the structure relaxed from parallel spins. With the two compared states relaxed and with the full k-points, the best other state (spins opposed in all of the pairs at 7.16 Å and none at 9.70 Å) lies 0.8 meV per Fe higher. The list leaves out further states, from +43 up.", "The best other state, which lay at +34 meV per Fe in the rougher runs, has relaxed into a structure that differs from the ground state's by a strain of up to 1.1% and shifts of up to 0.12 Å. A start with parallel spins that is relaxed from there reaches no clearly lower form.", "The electrons with a U may settle in several states, and this is the lowest that a search found in this cell.", "The ground state's Fermi level lies about 0.2 eV below a gap of about 2.4 eV, with 2 holes between them for every 36 atoms. It is a half-metal, with its gap in the majority spin.", "The crystal comes out as a metal with its U, which suits insulators: a U favours moments, and an order of charges or orbitals that would open a gap can be missed."]}}